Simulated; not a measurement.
{"reaction": "GeCl3(dmp) → GeCl3 + dmp", "what": "Loss of dmp from trichloro(3-dimethylaminopropyl)germane as a radical, in the gas", "ligands": {"dmp": "3-dimethylaminopropyl"}, "about": "Each species is calculated as one uncharged molecule in vacuum, in its lowest form found, whatever its form in a real solid, liquid or vapour. Molecules are chosen to fill series, and some have never been made.", "series": ["Loss of dmp from MCl3(dmp) as a radical, in the gas", "Loss of X from GeCl3X as a radical, in the gas"], "method": {"program": "The DFT code, in Gaussian basis sets, with all electrons and scalar relativity (X2C).", "structures": "Shapes, conformers and spins were searched with the learned potential OrbMol-v2. The lowest few of each spin were then relaxed in PBE0-D3(BJ), which also gave the harmonic vibrations. That used x2c-TZVPPall on C and H, and the energies' basis on other atoms.", "energies": "Single points on those structures, each with a search for lower electronic states, in x2c-TZVPPall (quadruple zeta from K on) with added diffuse functions, and with no counterpoise correction. Open shells are unrestricted, and so is a singlet where that lowers it. Each species has the spin that is lowest in ωB97M-V, which is the main method. ωB97M(2) is a double hybrid.", "CCSD(T)": "On restricted Hartree–Fock orbitals, in x2c-TZVPPall, plus MP2's change on going to x2c-QZVPPall with added diffuse functions. Hf to Hg instead have cc-pwCVTZ-PP and cc-pwCVQZ-PP, with core potentials. The valence is correlated, with any shells just under it, and the rest is frozen. It isn't extrapolated to a complete basis.", "thermal_terms": "An ideal gas at 1 bar, of rigid rotors with PBE0-D3(BJ)'s unscaled harmonic vibrations. The entropy of modes under about 100 cm⁻¹ is damped by Grimme's formula. Only one conformer counts, so entropies and free energies of floppy molecules are rough. All the methods share these terms, and the spin–orbit shift.", "charges_and_bond_orders": "Intrinsic charges and spin populations come from the DFT code's own form of intrinsic atomic orbitals, and bond orders are Wiberg–Mayer indices in similar orbitals.", "spin_orbit_coupling": "Only degenerate radicals' first-order lowering is counted, from their PBE0 orbitals, or for a free atom from the DFT code's built-in PBE atom."}, "check_against_measurements": "This reaction counts as unchecked, as the check had too few cases like it. On 36 measured main-group bond enthalpies (nearly all to H, halogens or alkyls, and none of them to Ga or In), ωB97M-V is off by a mean of 10 kJ/mol (3.1%), and passes the marks that were set beforehand.", "check_of_the_search": "Of 139 random reactions that were searched again, with 2.5 times the effort and other random starts, 0 of 263 species and 2 of 32 saddles came out over 4 kJ/mol lower. The largest fall in a barrier was 41 kJ/mol (13%). The reaction enthalpies moved by a mean of 0.1 kJ/mol (0.04%). That leaves out 1 whose repeat hadn't ended.", "products_less_reactants": {"enthalpy_at_298_K_kJ_per_mol": {"ωB97M-V": 332.5, "PBE0-D3(BJ)": 319.3, "r²SCAN-D4": 299.5, "ωB97M(2)": 344.6, "CCSD(T)": 343.6}, "agreement": "The 5 values agree on its sign. They span 45 kJ/mol, or 14% of ωB97M-V's.", "its_parts_kJ_per_mol": {"ωB97M-V electronic energy": 348.5, "spin–orbit shift": 0.0, "PBE0-D3(BJ) zero-point energy": -19.1, "heating to 298 K": 3.1}, "PBE0-D3(BJ)_entropy_at_298_K_J_per_mol_K": 216, "ωB97M-V_Gibbs_energy_at_1_bar_kJ_per_mol": {"298 K": 268, "500 K": 223, "700 K": 178}, "D3(BJ)_dispersion's_part_of_PBE0's_value_kJ_per_mol": 25.5}, "the_broken_bond_in_PBE0-D3(BJ)": {"ligand": "dmp", "binds": "by 1 of its 2 possible donor atoms", "distances_Å": {"Ge–C": 1.944, "Ge–N": 2.891}, "sum_of_those_bonds'_orders": 0.96, "relaxed_force_constant_N_per_m": 246, "ligand's_intrinsic_charge_e": -0.06, "ligand's_Bader_charge_e": -0.17, "electronic_energy_to_part_the_unrelaxed_fragments_kJ_per_mol": 377, "their_relaxation_afterwards_kJ_per_mol": {"the rest": -9, "the ligand": -34}}, "ceilings_on_the_rate": {"method": "A rough ceiling, as no path was searched: the equilibrium constant, times the rate at which the two products would rejoin if every collision of hard spheres 5 Å across did so, and at most kT/h. A barrier to rejoining, a change of spin or the need to line up makes the real rate lower, perhaps by powers of ten. It's the forward rate alone, in the high-pressure limit, so a small molecule at a reactor's pressure can be far slower, and a surface far faster. The rates aren't checked against measurements, and an error of 10 kJ/mol changes one 8-fold at 300 °C. The methods share their entropies, whose error can be tenfold too, and isn't in the spread.", "200 °C": {"log10_of_the_rate_per_s": {"ωB97M-V": -15.6, "PBE0-D3(BJ)": -14.1, "r²SCAN-D4": -11.9, "ωB97M(2)": -16.9, "CCSD(T)": -16.8}, "spread_across_methods_in_powers_of_ten": 5.0, "in_ωB97M-V": {"set_by": "the products' parting", "ΔH_kJ_per_mol": 332, "log10_of_the_prefactor_of_exp(−ΔH/RT)_per_s": 21.1}}, "300 °C": {"log10_of_the_rate_per_s": {"ωB97M-V": -9.2, "PBE0-D3(BJ)": -7.9, "r²SCAN-D4": -6.1, "ωB97M(2)": -10.3, "CCSD(T)": -10.2}, "spread_across_methods_in_powers_of_ten": 4.1, "in_ωB97M-V": {"set_by": "the products' parting", "ΔH_kJ_per_mol": 331, "log10_of_the_prefactor_of_exp(−ΔH/RT)_per_s": 21.1}}, "400 °C": {"log10_of_the_rate_per_s": {"ωB97M-V": -4.6, "PBE0-D3(BJ)": -3.6, "r²SCAN-D4": -2.1, "ωB97M(2)": -5.6, "CCSD(T)": -5.5}, "spread_across_methods_in_powers_of_ten": 3.5, "in_ωB97M-V": {"set_by": "the products' parting", "ΔH_kJ_per_mol": 331, "log10_of_the_prefactor_of_exp(−ΔH/RT)_per_s": 21.0}}}, "species": [{"species": "GeCl3(dmp)", "name": "trichloro(3-dimethylaminopropyl)germane", "formula": "C5H12Cl3GeN", "spin": "singlet", "starts_relaxed": {"by the learned potential": 24, "by DFT, until clearly higher": 2}, "in_PBE0-D3(BJ)": {"bonds_to_the_centre": [{"ligand": "Cl", "count": 2, "distances_Å": {"Ge–Cl": 2.14}, "bond_order": 0.86, "relaxed_force_constant_N_per_m": 240, "ligand's_intrinsic_charge_e": -0.3}, {"ligand": "Cl", "count": 1, "distances_Å": {"Ge–Cl": 2.175}, "bond_order": 0.81, "relaxed_force_constant_N_per_m": 184, "ligand's_intrinsic_charge_e": -0.35}, {"ligand": "dmp", "count": 1, "binds": "by 1 of its 2 possible donor atoms", "distances_Å": {"Ge–C": 1.944, "Ge–N": 2.891}, "sum_of_those_bonds'_orders": 0.96, "relaxed_force_constant_N_per_m": 246, "ligand's_intrinsic_charge_e": -0.06}], "angles_degrees": {"C–Ge–Cl": [102, 118, 119], "Cl–Ge–Cl": [101, 102, 111]}, "centre's_charge_e": {"intrinsic": 1.01, "Bader": 1.84}, "dipole_moment_D": 5.05, "highest_filled_level_eV": -7.07, "orbital_gap_eV": 5.91, "zero_point_energy_kJ_per_mol": 455.5, "entropy_at_298_K_J_per_mol_K": 490, "strongest_harmonic_infrared_bands_[cm⁻¹,km/mol]": [[388, 93], [427, 74], [1500, 45], [2967, 55], [2976, 203]], "atoms_Å": "Ge 0.000 0.000 0.000; Cl -0.100 -2.109 -0.350; Cl -1.961 0.863 0.000; Cl 0.776 0.730 -1.897; C 1.314 0.694 1.254; C 1.388 0.079 2.635; C 0.040 0.041 3.327; N -0.888 -0.827 2.624; C -0.613 -2.227 2.887; C -2.263 -0.530 2.977; H 2.252 0.595 0.706; H 1.078 1.762 1.299; H 1.811 -0.926 2.575; H 2.083 0.665 3.244; H -0.384 1.049 3.335; H 0.156 -0.267 4.379; H -1.293 -2.847 2.305; H 0.401 -2.489 2.591; H -0.742 -2.467 3.954; H -2.466 -0.741 4.039; H -2.935 -1.137 2.371; H -2.482 0.518 2.779"}}, {"species": "GeCl3", "name": "germanium trichloride", "formula": "Cl3Ge", "spin": "doublet", "⟨S²⟩_in_ωB97M-V": 0.754, "starts_relaxed": {"by the learned potential": 16, "by DFT, until clearly higher": 3}, "in_PBE0-D3(BJ)": {"bonds_to_the_centre": [{"ligand": "Cl", "count": 3, "distances_Å": {"Ge–Cl": 2.149}, "bond_order": 0.96, "relaxed_force_constant_N_per_m": 230, "ligand's_intrinsic_charge_e": -0.26}], "angles_degrees": {"Cl–Ge–Cl": [109]}, "centre's_charge_e": {"intrinsic": 0.78, "Bader": 1.49}, "centre's_intrinsic_spin_population": 0.59, "dipole_moment_D": 1.15, "highest_filled_level_eV": -7.64, "orbital_gap_eV": 2.95, "zero_point_energy_kJ_per_mol": 9.8, "entropy_at_298_K_J_per_mol_K": 336, "strongest_harmonic_infrared_bands_[cm⁻¹,km/mol]": [[128, 3], [162, 4], [379, 9], [418, 183]], "atoms_Å": "Ge 0.000 0.000 0.000; Cl 1.586 -1.138 -0.899; Cl 0.638 2.044 0.179; Cl -0.378 -0.783 1.965"}}, {"species": "dmp", "name": "3-dimethylaminopropyl radical", "formula": "C5H12N", "smiles": "[CH2]CCN(C)C", "spin": "doublet", "⟨S²⟩_in_ωB97M-V": 0.753}], "run_times": ["search over shapes, conformers and spins, with the learned potential OrbMol-v2, 3 runs (4 to 22 atoms): 15 to 116 s each on 4 vCPUs (AMD EPYC).", "PBE0-D3(BJ) relaxations and vibrations, in the DFT code, 2 runs (18 to 22 atoms): 72 to 558 s each on 8 vCPUs (AMD EPYC).", "single points in four functionals, with PBE0's charges and bond orders, in the DFT code, 2 runs (18 to 22 atoms): 45 to 198 s each on 8 vCPUs (AMD EPYC).", "PBE0-D3(BJ) relaxations and vibrations, in the DFT code (4 atoms): 241 s on 4 vCPUs (AMD EPYC).", "single points in four functionals, with PBE0's charges and bond orders, in the DFT code (4 atoms): 41 s on 4 vCPUs (AMD EPYC).", "CCSD(T) in a triple-zeta basis, and MP2 in a quadruple-zeta one, in the DFT code (22 atoms): 29 s on one H200.", "CCSD(T) in a triple-zeta basis, and MP2 in a quadruple-zeta one, in the DFT code (4 atoms): 48 s on 8 vCPUs (AMD EPYC).", "CCSD(T) in a triple-zeta basis, and MP2 in a quadruple-zeta one, in the DFT code (18 atoms): 506 s on 16 vCPUs (AMD EPYC).", "PBE0-D3(BJ) single points of the two unrelaxed fragments, in the DFT code (4 atoms): 10 s on 8 vCPUs (AMD EPYC)."]}